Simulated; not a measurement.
{"formula": "LaMoN3", "space_group": "Pm", "property": "spin–orbit splittings at the band edges", "method": {"name": "r²SCAN with spin–orbit coupling", "program": "dft", "known_error": "In our tests on 11 semiconductors with no atom heavier than tellurium, r²SCAN's split-off energies were typically 5% under the measured ones (in Carrier and Wei, arXiv:cond-mat/0403409), while its gaps are usually too narrow, and its spin splittings have had only one test against measurement (Sakano et al., arXiv:1205.3005)."}, "notes": ["The bands, and so the gap, were made self-consistent with spin–orbit coupling, with no atom moved.", "Coordinates of k are in the reciprocal axes of the conventional cell."], "caution": "Some of these results are doubtful; see the notes after them.", "structure": {"cell": {"a": 5.812, "b": 3.885, "c": 6.004, "beta": 95.61}, "sites": [["La", "1a", 0, 0, 0], ["La", "1a", 0.4703, 0, 0.5178], ["Mo", "1b", -0.0046, 0.5, 0.4954], ["Mo", "1b", 0.5189, 0.5, 0.0073], ["N", "1a", 0.032, 0, 0.4168], ["N", "1a", 0.5366, 0, 0.9291], ["N", "1b", 0.2478, 0.5, 0.7153], ["N", "1b", 0.3307, 0.5, 0.2221], ["N", "1b", 0.7553, 0.5, 0.6546], ["N", "1b", 0.8168, 0.5, 0.1545]], "relaxed_in": "r²SCAN", "starting_structure": "a calculated one from the Alexandria database"}, "values": {"r²SCAN_gap_without_the_coupling_eV": 0.48, "r²SCAN_gap_with_the_coupling_eV": 0.48, "valence_top_at": "zone-boundary point k = (0, 0.5, 0)", "conduction_bottom_at": "Γ", "valence_spin_splitting_meV": 0, "valence_spin_splitting_coefficient_α_eV_Å": "under 0.05", "conduction_spin_splitting_meV": 0, "conduction_spin_splitting_coefficient_α_eV_Å": 0.09}, "ground_state": {"method": "r²SCAN", "program": "dft", "energy_above_hull_meV_per_atom": 12, "magnetic_order": "none"}, "notes_on_the_results": {"notes": ["r²SCAN's gap with the coupling, 0.48 eV, is well under HSE06's with spin–orbit coupling, 0.96, which can make the spin splittings many times too large.", "Without the coupling, neither edge is a threefold level that lies clear of the other bands, so no split-off energy is given.", "Spins at the valence edge: the band's two branches lie within 1 meV of each other. Near the zone-boundary point k = (0, 0.5, 0) they have no splitting that is linear in k, or one with a coefficient under 0.05 eV Å. The fit gives about 0.025, which is too small to be resolved here.", "Spins at the conduction edge: the band's two branches lie within 1 meV of each other. Near Γ they part by 2αk, with a linear coefficient α of 0.09 eV Å along [0 1 0], 0.06 roughly along [3 0 1], and next to nothing at right angles to both. The spins mix Rashba's pattern with Dresselhaus's. Their component along any one axis makes up at most 65% of their squared length, with each direction of k weighted by its splitting squared. Rashba's pattern makes up 23% of the spins' squared length, with the same weights.", "The remaining notes are on the crystal's structure and ground state.", "The crystal lies 12 meV per atom above another structure of this formula, one from the Materials Project in space group C2/c.", "In r²SCAN, a gap as narrow as this crystal's is often half the real one, or less."]}, "run_times": {"this_property": ["r²SCAN+SOC single point with band energies (10 atoms, 120 k-points, with a search for the band edges over many further k-points): 47 s on 16 vCPUs (Intel Xeon)."]}}